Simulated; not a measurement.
{"formula": "Ca5Al9", "space_group": "R-3m", "property": "Bader charges", "method": {"name": "r²SCAN, with Bader's analysis of the density", "program": "our DFT code", "known_error": "In our tests on over 100 crystals, our DFT code's and VASP's mean charges of an element differed by 0.01 e in the median, and by about 0.3 e at most, in perchlorates, where our DFT code's match a calculation with all the electrons."}, "notes": ["Sites are numbered by element in the order of the structure's list, and are given only where an element's atoms differ by 0.05 e or more.", "A Bader charge is not an oxidation state: in a salt it's usually smaller, and in an alloy it also counts how the atoms share the space.", "Our own script averages the atoms' charges, and gives any maximum of the density on a bond between two like atoms of a non-metal or metalloid to those atoms.", "Electrons between the atoms, as in an electride, count as an atom's unless the density has a maximum there."], "values": {"mean_charges_e": {"Ca": 1.28, "Al": -0.71}, "charges_of_unlike_sites_e": {"Ca1": 1.35, "Ca2": 1.26, "Ca3": 1.28, "Al1": -0.57, "Al2": -1.06, "Al3": -0.62}, "mean_basin_volumes_Å3": {"Ca": 15.3, "Al": 26.5}}, "structure": {"cell": {"a": 5.631, "c": 34.425}, "sites": [["Ca", "3a", 0, 0, 0], ["Ca", "6c", 0, 0, 0.1835], ["Ca", "6c", 0, 0, 0.2829], ["Al", "3b", 0, 0, 0.5], ["Al", "6c", 0, 0, 0.3723], ["Al", "18h", 0.1632, 0.8368, 0.1004]], "relaxed_in": "r²SCAN", "starting_structure": "a calculated one, made by putting other elements into a structure from the Materials Project or the Crystallography Open Database and relaxing it with the learned potential PET-OMat"}, "ground_state": {"method": "r²SCAN", "program": "our DFT code", "energy_above_hull_meV_per_atom": 11, "magnetic_order": "none"}, "run_times": {"this_property": ["Our DFT code, r²SCAN single point with Bader charges (14 atoms, 338 k-points): 10 s on 16 vCPUs (AMD EPYC)."]}}